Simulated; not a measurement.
{"formula": "MnSb3(PO4)6", "space_group": "P1", "property": "magnetic ordering temperature, exchange couplings and magnons", "method": {"name": "r²SCAN+U (U = 1.7 eV on Mn) fit to collinear orders' energies, with a classical Monte Carlo", "program": "The DFT code and UppASD 6.0.2", "known_error": "On oxides and fluorides with a U it was mostly too low, and came within a quarter of the measured ordering temperature for 7 of 9 in our first test but only 1 of 11 in a second, where it gave 0.1 to 2 times the measured one, and it was far too high for a ferromagnetic iodide."}, "notes": ["These values belong to the calculated collinear order, which may well not be the real one, and another order would have others.", "The couplings are from the energies of collinear orders, with the relaxed crystal held. 14 runs were made, in cells of up to 68 atoms. The k-meshes have 12 points.", "The values leave out spin–orbit coupling.", "The remaining notes are on the crystal's structure and ground state.", "In our tests on oxides, the gap in r²SCAN with a U missed measured ones by 0.5 eV on average, and was about as often too wide as too narrow.", "r²SCAN+U can choose the wrong magnetic order, or give one to a crystal that really has none.", "With a U, an order of the d orbitals can distort a crystal far more than it really does."], "caution": "The crystal's structure or ground state is in some doubt; see the notes after the results.", "structure": {"cell": {"a": 8.253, "b": 8.299, "c": 8.8, "alpha": 62.09, "beta": 89.97, "gamma": 60.62}, "sites": [["Mn", "1a", 0, 0, 0], ["Sb", "1a", 0.2098, 0.5802, 0.6294], ["Sb", "1a", 0.4932, 0.0098, 0.4859], ["Sb", "1a", 0.7017, 0.5938, 0.1119], ["P", "1a", 0.0991, 0.0843, 0.2974], ["P", "1a", 0.3153, 0.0802, 0.8133], ["P", "1a", 0.386, 0.5055, 0.3069], ["P", "1a", 0.5989, 0.514, 0.8068], ["P", "1a", 0.8166, 0.8005, 0.3028], ["P", "1a", 0.8922, 0.7933, 0.813], ["O", "1a", 0.0935, 0.672, 0.7904], ["O", "1a", 0.1304, 0.0386, 0.1496], ["O", "1a", 0.1377, 0.885, 0.4779], ["O", "1a", 0.1758, 0.0106, 0.8551], ["O", "1a", 0.195, 0.6576, 0.1671], ["O", "1a", 0.2357, 0.3023, 0.7931], ["O", "1a", 0.2398, 0.147, 0.3253], ["O", "1a", 0.3453, 0.111, 0.6306], ["O", "1a", 0.3734, 0.479, 0.4925], ["O", "1a", 0.4565, 0.448, 0.7944], ["O", "1a", 0.4884, 0.2739, 0.3373], ["O", "1a", 0.5164, 0.917, 0.9602], ["O", "1a", 0.5233, 0.7293, 0.6225], ["O", "1a", 0.5355, 0.5711, 0.2669], ["O", "1a", 0.559, 0.5715, 0.954], ["O", "1a", 0.6146, 0.9125, 0.329], ["O", "1a", 0.7393, 0.904, 0.637], ["O", "1a", 0.8039, 0.3441, 0.8451], ["O", "1a", 0.835, 0.6287, 0.2656], ["O", "1a", 0.836, 0.9745, 0.1563], ["O", "1a", 0.8671, 0.9613, 0.8509], ["O", "1a", 0.8787, 0.6087, 0.9656], ["O", "1a", 0.8901, 0.2734, 0.2588], ["O", "1a", 0.9721, 0.6595, 0.4864]], "relaxed_in": "r²SCAN+U (U = 1.7 eV on Mn)", "starting_structure": "a calculated one from the Alexandria database"}, "values": {"curie_temperature_K": null}, "ground_state": {"method": "r²SCAN+U", "program": "dft", "energy_above_hull_meV_per_atom": 0, "magnetic_order": "ferromagnetic", "kind_of_order_is_decided_in_this_method": false}, "notes_on_the_results": {"notes": ["They are fitted to E = −Σ J e·e over pairs of unit vectors, so a positive J favours parallel spins. There are 6 couplings, out to 8.9 Å, which take in those of longer bonds. The fit misses the energies by 0.00 meV per spin, where those energies span 0.02 meV per spin. The spins are Mn 4.0 μB, by the orders' net moments.", "No coupling reaches 0.01 meV, so its spins are as good as free, and there are no values.", "The remaining notes are on the crystal's structure and ground state.", "The crystal's relaxation began in space group R3 with 34 atoms in the primitive cell, and didn't keep that symmetry.", "The magnetic order is undecided, since the lowest states are too close to rank with confidence. The spins lie 8.3 Å or more apart and hardly couple, so they would be paramagnetic at all but the lowest temperatures."]}, "run_times": {"this_property": ["r²SCAN+U single point, 14 runs (68 atoms, 12 k-points, spin-polarised): 29 to 61 s each on 16 vCPUs (AMD EPYC), summing to 9.4 min."]}}